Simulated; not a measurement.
{"formula": "InSbS", "space_group": "Cm", "property": "band gap", "method": {"name": "HSE06, without phonons or spin–orbit coupling, but for the values that name the coupling", "program": "dft", "known_error": "In our tests on 150 semiconductors to which it gave 1 to 4 eV, HSE06 missed the measured gap by 0.3 eV on average, and was up to about 1 eV too narrow in ionic ones."}, "notes": ["HSE06's band edges were sought on its k-mesh, at points where the ground state's bands lie at or near their edges, and where its own levels pointed to a narrower gap. So a place that symmetry doesn't fix is usually taken from those bands, and is only rough.", "The change that spin–orbit coupling makes to the gap is from HSE06 made self-consistent with it.", "In our tests on 16 gaps under 4 eV, HSE06 with the coupling was 0.2 eV narrower than measured on average, and it can be 1 eV narrower in an ionic crystal.", "Coordinates of k are in the reciprocal axes of the conventional cell."], "caution": "The crystal's structure or ground state is in some doubt; see the notes after the results.", "structure": {"cell": {"a": 12.817, "b": 4.022, "c": 7.246, "beta": 116.95}, "sites": [["In", "2a", 0, 0, 0], ["In", "2a", 0.2284, 0, 0.6379], ["Sb", "2a", 0.2304, 0, 0.0294], ["Sb", "2a", 0.8893, 0, 0.2636], ["S", "2a", 0.4455, 0, 0.7499], ["S", "2a", 0.6428, 0, 0.4222]], "relaxed_in": "r²SCAN+rVV10", "starting_structure": "a calculated one from the Alexandria database"}, "values": {"band_gap_eV": 1.29, "gap_type": "indirect", "valence_top_at": "near k = (0.44, 0, −0.08)", "conduction_bottom_at": "near k = (0.6, 0, 0.06)", "least_direct_gap_eV": 1.42, "least_direct_gap_at": "near k = (0.66, 0, −0.08)", "band_gap_with_spin_orbit_eV": 1.21, "least_direct_gap_with_spin_orbit_eV": 1.35}, "ground_state": {"method": "r²SCAN+rVV10", "program": "dft", "energy_above_hull_meV_per_atom": 70, "band_gap_eV": 0.97, "band_gap_with_spin_orbit_eV": 0.91, "magnetic_order": "none"}, "notes_on_the_results": {"notes": ["At their nearest, the two edges' k-points lie 0.19 Å⁻¹ apart.", "The remaining notes are on the crystal's structure and ground state.", "The crystal lies 70 meV per atom above another structure of this formula, one from our own calculations in space group Pnma."]}, "run_times": {"this_property": ["HSE06 single point with band energies, 2 runs (6 atoms): 13 s (30 k-points, bands at 3 k-points) and 22 s (108 k-points, bands at 8 k-points) on 16 vCPUs (AMD EPYC).", "HSE06+SOC single point with band energies (6 atoms, 30 k-points, bands at 3 k-points): 92 s on 16 vCPUs (AMD EPYC).", "Together these used 34 vCPU-minutes."]}}